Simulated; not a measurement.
{"material": "amorphous SiO₂/largely crystalline HfO₂ with an oxide layer of 75% Al and 25% Sn", "family": "dipole layers between amorphous silica and largely crystalline hafnia", "design": {"dopant": "Sn", "codopant": "Al", "share": 75}, "added_cations_1e14_per_cm2": {"Al": 5.44, "Sn": 1.81}, "method": "Learned potentials made this structure. NEP89 quenched the two films, and PET-MAD relaxed them, and then, with every mass set to 25 u, melted the middle of the stack at 5000 K, held it at 3200 K for 4.5 ps, cooled it to 1400 K in 9 ps and then to 100 K, and relaxed it. r²SCAN at 500 eV (PAW, Γ point, dipole correction) then relaxed it for up to 12 steps, towards 0.12 eV/Å. Atoms tagged 0 stayed where the potentials put them, and those tagged 2 moved as one body. The undoped stacks' and crystalline oxides' values were calculated beforehand in the DFT code, with the same PAW files. A threshold shift is the vacuum step of a blank, which is the same stack with a layer of HfO₂, less this stack's.", "check_against_measurements": "This method missed its check: for six elements, differences between mean shifts were 0.32 V off, where 0.25 was allowed and predicting no change gives 0.44. That supports a large change's direction, and not its size. The other quantities are unchecked. Measured with Al alone, in other stacks: +40 mV for each 10¹⁴/cm² (Suarez-Segovia et al., IEEE Electron Device Letters), and +0.12 V for 0.56 nm of its oxide (Zheng et al., IEEE Transactions on Electron Devices, 2022). No measured shift was compared for Sn.", "limits": "There is no silicon channel, gate metal or fixed charge, and the layer was put at the interface by hand. The potentials have no explicit long-range electrostatics. PET-MAD's energies favour large dipoles more than r²SCAN's do, so it probably exaggerates differences between layers. The slab's free faces can set its gap. The melt's height is fixed by an assumed volume for each oxide, which the added thickness mostly repeats.", "note": "This is one small glass. Its step scatters from glass to glass by 0.6 to 1.2 V, depending on the layer, so only the mean of many is a prediction. A state's shares are as the DFT code divides it among the atoms, and another division would give other shares.", "zero_of_the_shifts": "The blank only adds HfO₂ to HfO₂, which should shift nothing, yet its vacuum step lies 0.26 ± 0.05 V from that of the stack with no layer, for an unknown cause. So the zero of these shifts is unsure by about that much, and those from the blank were mostly more negative than the measured ones. This layer's mean shift is negative from the blank and positive from the stack with no layer, so the calculation doesn't show which way it moves a threshold.", "threshold_shift_of_all_cells_V": {"mean": -0.05, "standard_error": 0.076, "cells": 117, "mean_from_the_stack_with_no_layer": 0.253}, "r2SCAN": {"vacuum_step_hafnia_less_silica_eV": -1.813, "slab_gap_eV": 3.94, "highest_filled_state_shares": {"Si": 0.03, "O": 0.96, "Hf": 0.0, "Al": 0.01, "Sn": 0.0}, "lowest_empty_state_shares": {"Si": 0.0, "O": 0.52, "Hf": 0.23, "Al": 0.01, "Sn": 0.25}, "threshold_shift_V": 0.287, "largest_force_left_eV_per_angstrom": 0.074, "dopants": {"Al": {"effective_coordination_number": 4.12, "oxygen_bond_angstrom": 1.782, "share_of_its_oxygens_on_Si": 0.36, "share_of_its_oxygens_on_Hf": 0.73}, "Sn": {"effective_coordination_number": 4.92, "oxygen_bond_angstrom": 2.016, "share_of_its_oxygens_on_Si": 0.36, "share_of_its_oxygens_on_Hf": 0.64}}, "Si_O_Si_bridges": 43, "oxygens_on_one_Si": 11, "O_O_bonds": 0}, "structure_from_the_learned_potentials": {"cell_angstrom": [10.5, 10.5, 29.0], "elements": "Si Si O O Si O Si O Si Si O O O O O O Si O O Si O O Si O O O O O Si O O O O Si O O Si Si O O Si O Si Si O O Si Si O O O O O O Si O O O O O O O Si O O Si O Si Si O O Si O O O Hf Hf O Hf Hf O Hf Hf O O O O O O Hf O O O O O O O O O Hf Hf O O O Hf Hf O O O Hf O O O O Hf O Hf O O Hf Hf O Hf Hf Hf Hf O O O O O Hf O Hf O O O O O Hf O O O Hf O O O O O Al Al O O Sn Al O Al Al O O Sn Al O O O", "tags": "101011110001111000100001101100000001100111100011101010011100011000010001112212221112122122111221222121121112122221211122121121211122221121211122111111111111111111111", "positions_angstrom": [[1.571, 6.627, 13.066], [3.743, 7.962, 6.276], [9.477, 9.253, 13.28], [6.683, 7.696, 8.171], [9.707, 8.265, 12.028], [1.26, 7.781, 9.616], [5.604, 9.832, 12.489], [2.676, 5.58, 9.27], [7.82, 4.75, 7.329], [2.595, 2.684, 7.605], [5.491, 1.182, 6.442], [3.491, 9.826, 15.782], [4.214, 4.113, 13.118], [3.998, 9.774, 12.769], [5.79, 10.295, 10.9], [7.615, 5.301, 8.847], [2.109, 6.927, 8.585], [10.08, 1.79, 8.442], [6.244, 6.778, 10.577], [6.416, 6.373, 9.055], [4.412, 10.348, 8.404], [3.906, 3.559, 7.925], [4.159, 0.345, 6.868], [8.926, 0.285, 15.25], [6.231, 8.342, 12.626], [9.396, 4.462, 7.166], [2.293, 3.615, 11.336], [3.916, 1.486, 10.565], [6.806, 7.455, 6.559], [1.114, 6.364, 7.453], [6.284, 1.548, 8.939], [2.072, 2.208, 9.042], [2.573, 7.153, 5.424], [4.028, 4.717, 9.045], [5.128, 5.672, 8.393], [0.711, 5.384, 13.591], [0.069, 8.834, 9.336], [6.64, 1.864, 7.373], [7.368, 5.939, 6.304], [2.847, 6.115, 12.142], [3.607, 3.1, 14.292], [0.626, 7.545, 12.131], [10.137, 9.771, 14.657], [9.496, 8.738, 6.631], [3.752, 9.564, 5.976], [1.523, 3.654, 6.932], [2.56, 2.013, 11.355], [0.814, 1.221, 9.379], [4.526, 4.467, 10.569], [0.493, 5.216, 5.236], [8.512, 7.21, 11.896], [6.892, 3.44, 7.096], [2.049, 7.559, 14.3], [9.544, 8.254, 8.192], [1.056, 6.641, 5.861], [9.725, 9.144, 10.661], [0.886, 10.178, 8.931], [1.124, 1.265, 10.996], [3.296, 7.754, 7.84], [2.926, 1.389, 6.715], [8.011, 1.134, 6.976], [7.066, 5.598, 16.11], [3.44, 4.669, 11.773], [10.473, 7.84, 5.679], [5.292, 7.533, 5.943], [9.605, 1.288, 6.948], [10.063, 10.273, 6.566], [5.088, 0.67, 9.716], [0.107, 3.94, 6.228], [7.954, 8.522, 6.089], [10.096, 2.412, 5.839], [6.917, 7.018, 12.02], [6.779, 1.689, 16.199], [8.472, 5.44, 19.45], [1.906, 3.954, 21.947], [8.626, 0.452, 23.329], [7.127, 2.059, 18.432], [4.625, 7.458, 21.754], [3.379, 0.455, 23.338], [6.04, 2.204, 22.228], [3.41, 9.504, 19.019], [9.523, 7.306, 19.616], [9.729, 1.809, 16.508], [9.877, 3.957, 21.743], [0.489, 2.128, 20.181], [9.876, 0.455, 21.747], [4.675, 2.208, 23.705], [2.589, 7.747, 17.119], [4.625, 0.458, 21.751], [0.793, 5.705, 22.229], [8.632, 9.193, 19.834], [0.433, 7.561, 18.275], [8.489, 2.093, 19.967], [9.874, 7.456, 21.744], [1.906, 7.456, 21.948], [5.821, 2.189, 20.149], [9.924, 2.207, 23.703], [7.484, 9.206, 23.753], [7.483, 5.7, 23.758], [7.166, 9.232, 18.318], [6.04, 9.205, 22.231], [3.437, 4.91, 18.372], [8.827, 3.107, 17.74], [2.233, 2.205, 23.764], [4.542, 7.516, 19.705], [9.795, 0.394, 19.62], [4.704, 6.941, 14.959], [2.234, 9.205, 23.763], [0.773, 9.418, 20.0], [3.378, 7.455, 23.34], [7.155, 0.454, 21.937], [4.625, 3.962, 21.753], [1.905, 0.455, 21.95], [5.848, 9.072, 20.097], [0.793, 2.204, 22.232], [3.085, 2.217, 19.796], [9.687, 3.806, 19.589], [5.609, 5.762, 19.997], [9.925, 9.201, 23.703], [8.629, 7.451, 23.33], [1.659, 5.744, 18.269], [7.482, 2.202, 23.752], [4.422, 0.636, 19.576], [4.535, 8.314, 16.269], [0.792, 9.204, 22.232], [5.809, 5.403, 14.666], [7.156, 3.955, 21.938], [2.637, 7.11, 19.578], [10.196, 3.199, 15.345], [8.134, 7.456, 18.086], [7.152, 7.452, 21.945], [3.378, 3.954, 23.339], [9.924, 5.702, 23.7], [8.628, 3.952, 23.328], [0.428, 5.64, 20.054], [0.969, 5.769, 16.316], [4.675, 5.705, 23.715], [10.454, 8.628, 15.725], [2.232, 5.705, 23.759], [4.595, 3.806, 19.46], [4.498, 2.199, 17.896], [0.892, 3.818, 18.331], [4.677, 9.207, 23.709], [6.038, 5.702, 22.236], [8.506, 0.388, 17.951], [0.625, 1.126, 17.875], [6.275, 3.948, 18.258], [6.668, 5.741, 12.953], [6.459, 9.333, 16.253], [0.834, 4.477, 15.05], [5.104, 2.257, 16.267], [6.379, 0.202, 13.623], [4.102, 1.631, 14.933], [2.886, 0.143, 14.13], [1.618, 2.295, 18.832], [5.551, 7.499, 17.936], [1.278, 7.495, 15.874], [1.889, 8.564, 18.795], [5.99, 0.347, 18.401], [4.871, 3.767, 15.386], [6.985, 5.806, 18.055], [7.073, 0.177, 15.224], [0.92, 0.262, 14.46], [2.819, 1.866, 12.984], [2.319, 3.599, 15.041]]}, "structure_after_r2SCAN": {"cell_angstrom": [10.5, 10.5, 29.0], "elements": "Si Si O O Si O Si O Si Si O O O O O O Si O O Si O O Si O O O O O Si O O O O Si O O Si Si O O Si O Si Si O O Si Si O O O O O O Si O O O O O O O Si O O Si O Si Si O O Si O O O Hf Hf O Hf Hf O Hf Hf O O O O O O Hf O O O O O O O O O Hf Hf O O O Hf Hf O O O Hf O O O O Hf O Hf O O Hf Hf O Hf Hf Hf Hf O O O O O Hf O Hf O O O O O Hf O O O Hf O O O O O Al Al O O Sn Al O Al Al O O Sn Al O O O", "tags": "101011110001111000100001101100000001100111100011101010011100011000010001112212221112122122111221222121121112122221211122121121211122221121211122111111111111111111111", "positions_angstrom": [[1.509, 6.274, 13.088], [3.743, 7.962, 6.276], [9.481, 8.77, 13.343], [6.683, 7.696, 8.171], [9.734, 7.941, 11.984], [1.283, 7.786, 9.621], [5.609, 9.645, 12.449], [2.682, 5.583, 9.282], [7.82, 4.75, 7.329], [2.595, 2.684, 7.605], [5.491, 1.182, 6.442], [3.553, 9.344, 15.663], [4.319, 3.759, 13.089], [3.992, 9.513, 12.668], [5.821, 10.206, 10.89], [7.615, 5.301, 8.847], [2.109, 6.927, 8.585], [10.08, 1.79, 8.442], [6.16, 6.707, 10.58], [6.416, 6.373, 9.055], [4.412, 10.348, 8.404], [3.906, 3.559, 7.925], [4.159, 0.345, 6.868], [8.903, -0.134, 15.237], [6.308, 8.19, 12.622], [9.396, 4.462, 7.166], [2.319, 3.424, 11.41], [3.931, 1.374, 10.568], [6.806, 7.455, 6.559], [1.114, 6.364, 7.453], [6.284, 1.548, 8.939], [2.072, 2.208, 9.042], [2.573, 7.153, 5.424], [4.028, 4.717, 9.045], [5.128, 5.672, 8.393], [0.623, 5.03, 13.574], [0.067, 8.803, 9.352], [6.64, 1.864, 7.373], [7.368, 5.939, 6.304], [2.883, 5.837, 12.281], [3.627, 2.73, 14.255], [0.623, 7.16, 12.061], [10.132, 9.342, 14.692], [9.496, 8.738, 6.631], [3.752, 9.564, 5.976], [1.523, 3.654, 6.932], [2.577, 1.831, 11.374], [0.816, 1.206, 9.362], [4.516, 4.362, 10.552], [0.493, 5.216, 5.236], [8.503, 6.947, 11.742], [6.892, 3.44, 7.096], [1.914, 7.213, 14.34], [9.544, 8.254, 8.192], [1.056, 6.641, 5.861], [9.779, 8.987, 10.738], [0.84, 10.16, 8.921], [1.128, 1.156, 10.974], [3.296, 7.754, 7.84], [2.926, 1.389, 6.715], [8.011, 1.134, 6.976], [7.021, 5.106, 16.085], [3.5, 4.437, 11.816], [10.473, 7.84, 5.679], [5.292, 7.533, 5.943], [9.605, 1.288, 6.948], [10.063, 10.273, 6.566], [5.124, 0.612, 9.713], [0.107, 3.94, 6.228], [7.954, 8.522, 6.089], [10.096, 2.412, 5.839], [6.916, 6.84, 11.994], [6.722, 1.176, 16.233], [8.401, 4.882, 19.452], [1.82, 3.359, 21.956], [8.539, -0.142, 23.338], [7.034, 1.481, 18.422], [4.538, 6.863, 21.762], [3.292, -0.14, 23.347], [5.953, 1.609, 22.237], [3.342, 8.927, 19.098], [9.475, 6.744, 19.614], [9.711, 1.347, 16.517], [9.79, 3.362, 21.752], [0.424, 1.55, 20.19], [9.789, -0.139, 21.756], [4.588, 1.613, 23.714], [2.552, 7.338, 17.12], [4.538, -0.136, 21.76], [0.706, 5.11, 22.238], [8.566, 8.622, 19.823], [0.38, 6.981, 18.264], [8.42, 1.514, 19.965], [9.787, 6.861, 21.753], [1.819, 6.862, 21.958], [5.751, 1.61, 20.161], [9.837, 1.612, 23.712], [7.397, 8.611, 23.762], [7.396, 5.106, 23.767], [7.132, 8.675, 18.298], [5.953, 8.61, 22.24], [3.365, 4.32, 18.358], [8.754, 2.572, 17.752], [2.146, 1.61, 23.773], [4.475, 6.954, 19.713], [9.72, -0.173, 19.615], [4.634, 6.421, 14.971], [2.147, 8.61, 23.772], [0.687, 8.81, 20.008], [3.291, 6.86, 23.349], [7.068, -0.14, 21.946], [4.538, 3.367, 21.762], [1.818, -0.14, 21.959], [5.784, 8.494, 20.118], [0.706, 1.61, 22.241], [3.025, 1.629, 19.756], [9.598, 3.236, 19.602], [5.532, 5.186, 20.001], [9.838, 8.606, 23.712], [8.542, 6.856, 23.339], [1.59, 5.159, 18.266], [7.395, 1.607, 23.761], [4.369, 0.056, 19.603], [4.501, 7.816, 16.254], [0.705, 8.609, 22.241], [5.815, 4.968, 14.581], [7.069, 3.36, 21.947], [2.569, 6.523, 19.56], [10.293, 2.725, 15.388], [8.09, 6.885, 18.078], [7.065, 6.858, 21.954], [3.291, 3.36, 23.348], [9.837, 5.107, 23.709], [8.541, 3.357, 23.337], [0.353, 5.061, 20.06], [0.917, 5.324, 16.317], [4.588, 5.111, 23.724], [10.417, 8.265, 15.837], [2.145, 5.11, 23.768], [4.539, 3.241, 19.452], [4.544, 1.68, 17.905], [0.815, 3.247, 18.335], [4.59, 8.612, 23.718], [5.951, 5.108, 22.245], [8.44, -0.162, 17.95], [0.568, 0.573, 17.873], [6.238, 3.409, 18.263], [6.663, 5.565, 12.928], [6.464, 8.813, 16.209], [0.819, 4.082, 15.006], [5.07, 1.804, 16.256], [6.309, -0.022, 13.661], [3.921, 1.249, 15.025], [2.877, -0.243, 14.096], [1.542, 1.728, 18.842], [5.492, 6.956, 17.932], [1.2, 7.074, 15.937], [1.831, 7.994, 18.804], [5.911, -0.254, 18.4], [4.951, 3.287, 15.321], [6.928, 5.255, 18.034], [7.046, -0.289, 15.226], [0.92, -0.18, 14.44], [2.844, 1.568, 12.99], [2.393, 3.408, 14.948]]}, "run_times": ["melt and quench of 2 cells with the learned potential PET-MAD, 64 runs (165 atoms): 2,051 to 6,573 s each on 4 vCPUs (AMD EPYC, Intel Xeon).", "r²SCAN relaxation, 127 runs (165 atoms): 98 to 1,062 s each on 16 vCPUs (AMD EPYC, Intel Xeon).", "HSE06 single point, 3 runs (165 atoms): 389 to 684 s each on 16 vCPUs (AMD EPYC)."]}